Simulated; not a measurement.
{"material": "amorphous SiO₂/largely crystalline HfO₂ with an oxide layer of Tl", "family": "dipole layers between amorphous silica and largely crystalline hafnia", "design": {"dopant": "Tl", "codopant": null, "share": 50}, "added_cations_1e14_per_cm2": {"Tl": 7.26}, "method": "Learned potentials made this structure. NEP89 quenched the two films, and PET-MAD relaxed them, and then, with every mass set to 25 u, melted the middle of the stack at 5000 K, held it at 3200 K for 4.5 ps, cooled it to 1400 K in 9 ps and then to 100 K, and relaxed it. r²SCAN at 500 eV (PAW, Γ point, dipole correction) then relaxed it for up to 12 steps, towards 0.12 eV/Å. Atoms tagged 0 stayed where the potentials put them, and those tagged 2 moved as one body. The undoped stacks' and crystalline oxides' values were calculated beforehand in the DFT code, with the same PAW files. A threshold shift is the vacuum step of a blank, which is the same stack with a layer of HfO₂, less this stack's.", "check_against_measurements": "This method missed its check: for six elements, differences between mean shifts were 0.32 V off, where 0.25 was allowed and predicting no change gives 0.44. That supports a large change's direction, and not its size. The other quantities are unchecked. No measured shift was compared for Tl.", "limits": "There is no silicon channel, gate metal or fixed charge, and the layer was put at the interface by hand. The potentials have no explicit long-range electrostatics. PET-MAD's energies favour large dipoles more than r²SCAN's do, so it probably exaggerates differences between layers. The slab's free faces can set its gap. The melt's height is fixed by an assumed volume for each oxide, which the added thickness mostly repeats.", "note": "This is one small glass. Its step scatters from glass to glass by 0.6 to 1.2 V, depending on the layer, so only the mean of many is a prediction. A state's shares are as the DFT code divides it among the atoms, and another division would give other shares.", "zero_of_the_shifts": "The blank only adds HfO₂ to HfO₂, which should shift nothing, yet its vacuum step lies 0.26 ± 0.05 V from that of the stack with no layer, for an unknown cause. So the zero of these shifts is unsure by about that much, and those from the blank were mostly more negative than the measured ones.", "threshold_shift_of_all_cells_V": {"mean": -1.111, "standard_error": 0.082, "cells": 122, "mean_from_the_stack_with_no_layer": -0.859}, "r2SCAN": {"vacuum_step_hafnia_less_silica_eV": -2.738, "slab_gap_eV": 0.783, "highest_filled_state_shares": {"O": 0.93, "Si": 0.07, "Hf": 0.0, "Tl": 0.0}, "lowest_empty_state_shares": {"O": 0.31, "Si": 0.01, "Hf": 0.16, "Tl": 0.52}, "threshold_shift_V": 1.321, "largest_force_left_eV_per_angstrom": 0.115, "dopants": {"Tl": {"effective_coordination_number": 3.15, "oxygen_bond_angstrom": 2.582, "share_of_its_oxygens_on_Si": 0.37, "share_of_its_oxygens_on_Hf": 0.63}}, "Si_O_Si_bridges": 46, "oxygens_on_one_Si": 4, "O_O_bonds": 0}, "structure_from_the_learned_potentials": {"cell_angstrom": [10.5, 10.5, 29.0], "elements": "O O O O O O Si O O O O O Si Si O O Si O O Si O O Si Si O O O Si O Si Si O O O O O Si O O O Si O O Si Si Si O Si Si Si Si Si O O Si Si O O O O O Si O O Si O O O O O O O Hf O Hf Hf O Hf Hf Hf O Hf O O O O O O O Hf Hf O Hf Hf O O O O Hf O O O Hf O O O O Hf O O O O O Hf O O O Hf Hf Hf O Hf O O O Hf Hf O O O O O O O O O O Hf Hf O O O Hf O Tl O Tl Tl Tl O Tl O Tl O Tl Tl", "tags": "110111010000111101000011111101010110011010100010111110011111100110000001211121212222122121212111212211212112111221112111122221221122122221211122111111111111", "positions_angstrom": [[0.251, 6.225, 11.815], [2.673, 10.406, 12.553], [5.738, 10.232, 6.229], [4.91, 5.279, 11.294], [10.098, 4.399, 17.99], [4.819, 3.625, 9.322], [6.43, 6.566, 7.458], [3.47, 7.329, 11.359], [1.25, 0.537, 7.342], [0.655, 1.933, 5.222], [3.642, 8.702, 6.668], [6.142, 5.999, 8.979], [3.958, 0.958, 12.446], [4.56, 8.01, 10.344], [10.065, 1.325, 9.035], [7.188, 1.722, 11.862], [0.728, 7.141, 7.859], [2.348, 2.296, 9.194], [9.621, 7.134, 5.312], [8.644, 1.46, 8.197], [10.139, 5.967, 7.616], [3.02, 0.403, 5.55], [3.203, 3.773, 8.921], [10.335, 2.387, 12.377], [6.099, 7.732, 10.92], [7.735, 2.321, 9.218], [8.858, 7.797, 10.783], [3.349, 5.687, 11.28], [0.461, 9.756, 5.117], [6.763, 0.167, 11.948], [0.999, 1.764, 8.379], [3.159, 4.234, 7.436], [2.16, 6.698, 7.206], [0.739, 7.375, 9.485], [3.829, 2.133, 13.52], [4.944, 6.432, 6.743], [1.363, 0.512, 5.726], [7.064, 4.187, 10.748], [0.421, 0.982, 11.831], [7.773, 0.113, 7.971], [3.592, 0.363, 9.67], [8.379, 9.39, 5.8], [4.043, 1.413, 10.866], [7.14, 9.61, 6.857], [4.124, 10.233, 6.607], [3.674, 7.267, 7.378], [7.112, 10.039, 10.461], [10.28, 2.947, 6.207], [10.492, 7.551, 10.896], [7.483, 8.577, 11.126], [1.436, 10.266, 11.494], [5.758, 4.763, 9.993], [9.786, 2.153, 13.884], [0.056, 8.493, 7.263], [9.87, 8.713, 5.81], [7.811, 2.771, 10.757], [9.295, 3.004, 11.315], [0.628, 8.858, 11.671], [2.63, 4.854, 10.094], [7.584, 9.355, 12.645], [0.479, 5.424, 14.328], [9.252, 5.818, 6.26], [8.962, 2.128, 6.745], [4.433, 9.581, 10.247], [0.996, 5.167, 12.832], [9.746, 4.379, 5.616], [3.961, 7.389, 8.973], [6.796, 8.162, 7.521], [7.65, 5.815, 6.665], [4.055, 0.388, 8.1], [0.745, 3.134, 7.522], [2.022, 10.398, 9.978], [5.208, 6.715, 22.353], [7.076, 4.489, 18.12], [5.368, 0.496, 18.428], [8.684, 5.665, 18.592], [5.207, 2.831, 23.826], [6.947, 8.329, 19.713], [3.458, 4.127, 23.456], [1.588, 0.677, 18.251], [1.708, 2.831, 23.829], [6.959, 9.378, 23.454], [10.458, 0.348, 22.068], [6.958, 2.877, 21.872], [4.868, 10.071, 16.663], [5.21, 8.083, 23.824], [5.208, 0.023, 23.878], [4.951, 4.203, 19.43], [3.456, 2.876, 21.871], [3.207, 9.015, 16.658], [3.458, 9.377, 23.454], [8.653, 9.445, 20.124], [6.956, 4.127, 23.456], [10.459, 3.214, 19.635], [1.848, 0.003, 16.371], [10.053, 7.115, 18.067], [3.458, 0.349, 22.064], [7.007, 1.736, 18.238], [8.706, 6.713, 22.354], [10.461, 8.127, 21.868], [10.333, 1.782, 18.125], [8.687, 1.744, 20.224], [10.458, 9.375, 23.455], [5.263, 1.74, 20.206], [3.459, 5.6, 22.067], [3.975, 7.369, 17.891], [0.058, 9.834, 18.581], [1.707, 6.713, 22.352], [4.829, 5.05, 16.368], [8.691, 4.251, 20.093], [2.749, 7.839, 15.205], [8.708, 8.082, 23.825], [8.707, 0.024, 23.883], [6.917, 3.154, 19.704], [7.004, 7.031, 18.097], [2.71, 9.523, 18.674], [10.459, 2.875, 21.874], [8.76, 0.418, 18.756], [10.361, 8.162, 19.701], [3.399, 2.95, 19.79], [7.16, 9.759, 18.13], [5.209, 1.464, 22.354], [3.459, 8.126, 21.869], [1.708, 5.273, 23.879], [5.207, 5.273, 23.881], [5.367, 5.708, 18.077], [1.708, 1.463, 22.356], [8.709, 2.832, 23.829], [0.931, 3.583, 12.46], [5.271, 6.911, 20.184], [8.704, 5.273, 23.882], [6.956, 5.599, 22.066], [1.71, 7.291, 20.156], [6.961, 8.128, 21.868], [1.707, 8.081, 23.823], [6.96, 0.351, 22.066], [1.709, 0.022, 23.882], [3.582, 8.079, 19.772], [10.457, 4.127, 23.458], [1.662, 1.604, 20.175], [5.197, 9.48, 19.758], [8.659, 6.938, 20.229], [8.71, 1.464, 22.357], [10.456, 5.599, 22.068], [0.442, 7.876, 14.679], [2.616, 5.415, 12.716], [5.722, 3.129, 15.028], [6.888, 8.61, 15.877], [1.693, 5.547, 17.284], [5.349, 0.122, 12.731], [4.551, 6.562, 14.263], [1.809, 4.096, 19.517], [9.515, 0.37, 15.291], [3.522, 1.661, 18.203], [9.16, 4.151, 15.331], [2.146, 2.556, 15.051]]}, "structure_after_r2SCAN": {"cell_angstrom": [10.5, 10.5, 29.0], "elements": "O O O O O O Si O O O O O Si Si O O Si O O Si O O Si Si O O O Si O Si Si O O O O O Si O O O Si O O Si Si Si O Si Si Si Si Si O O Si Si O O O O O Si O O Si O O O O O O O Hf O Hf Hf O Hf Hf Hf O Hf O O O O O O O Hf Hf O Hf Hf O O O O Hf O O O Hf O O O O Hf O O O O O Hf O O O Hf Hf Hf O Hf O O O Hf Hf O O O O O O O O O O Hf Hf O O O Hf O Tl O Tl Tl Tl O Tl O Tl O Tl Tl", "tags": "110111010000111101000011111101010110011010100010111110011111100110000001211121212222122121212111212211212112111221112111122221221122122221211122111111111111", "positions_angstrom": [[0.144, 6.292, 11.758], [2.626, 10.431, 12.548], [5.738, 10.232, 6.229], [4.877, 5.32, 11.291], [9.458, 4.456, 17.543], [4.83, 3.618, 9.359], [6.43, 6.566, 7.458], [3.402, 7.35, 11.329], [1.25, 0.537, 7.342], [0.655, 1.933, 5.222], [3.642, 8.702, 6.668], [6.142, 5.999, 8.979], [3.888, 1.002, 12.441], [4.474, 8.09, 10.328], [10.06, 1.332, 9.044], [7.155, 1.78, 11.838], [0.728, 7.141, 7.859], [2.421, 2.238, 9.135], [9.621, 7.134, 5.312], [8.644, 1.46, 8.197], [10.139, 5.967, 7.616], [3.02, 0.403, 5.55], [3.252, 3.795, 8.829], [10.282, 2.473, 12.333], [6.022, 7.814, 10.897], [7.708, 2.336, 9.186], [8.791, 7.897, 10.702], [3.311, 5.702, 11.212], [0.461, 9.756, 5.117], [6.679, 0.244, 11.891], [0.999, 1.764, 8.379], [3.189, 4.255, 7.381], [2.16, 6.698, 7.206], [0.726, 7.422, 9.474], [3.727, 2.177, 13.509], [4.944, 6.432, 6.743], [1.363, 0.512, 5.726], [7.049, 4.232, 10.76], [0.345, 1.008, 11.949], [7.773, 0.113, 7.971], [3.485, 0.495, 9.638], [8.379, 9.39, 5.8], [4.001, 1.471, 10.883], [7.14, 9.61, 6.857], [4.124, 10.233, 6.607], [3.674, 7.267, 7.378], [6.986, 10.119, 10.398], [10.28, 2.947, 6.207], [10.425, 7.628, 10.841], [7.405, 8.663, 11.049], [1.366, 10.318, 11.514], [5.735, 4.785, 9.995], [9.664, 2.4, 13.828], [0.056, 8.493, 7.263], [9.87, 8.713, 5.81], [7.78, 2.813, 10.711], [9.278, 3.037, 11.221], [0.543, 8.914, 11.658], [2.62, 4.843, 10.042], [7.533, 9.44, 12.564], [0.318, 5.43, 14.201], [9.252, 5.818, 6.26], [8.962, 2.128, 6.745], [4.266, 9.647, 10.254], [0.921, 5.22, 12.732], [9.746, 4.379, 5.616], [3.961, 7.389, 8.973], [6.796, 8.162, 7.521], [7.65, 5.815, 6.665], [4.055, 0.388, 8.1], [0.745, 3.134, 7.522], [1.911, 10.502, 9.995], [4.57, 6.791, 21.916], [6.434, 4.542, 17.684], [4.748, 0.547, 17.995], [8.042, 5.726, 18.14], [4.569, 2.907, 23.39], [6.309, 8.388, 19.268], [2.819, 4.203, 23.02], [0.965, 0.744, 17.854], [1.07, 2.908, 23.392], [6.321, 9.454, 23.017], [9.82, 0.424, 21.631], [6.32, 2.953, 21.435], [4.262, 10.158, 16.224], [4.572, 8.159, 23.387], [4.569, 0.099, 23.442], [4.316, 4.277, 19.017], [2.818, 2.952, 21.435], [2.592, 9.133, 16.223], [2.82, 9.454, 23.017], [8.021, 9.498, 19.703], [6.317, 4.203, 23.019], [9.816, 3.29, 19.188], [1.21, 0.114, 15.959], [9.391, 7.2, 17.617], [2.82, 0.425, 21.628], [6.369, 1.804, 17.808], [8.068, 6.789, 21.917], [9.823, 8.204, 21.431], [9.708, 1.836, 17.708], [8.05, 1.813, 19.791], [9.82, 9.451, 23.018], [4.632, 1.807, 19.778], [2.821, 5.676, 21.63], [3.376, 7.458, 17.448], [-0.55, 9.902, 18.21], [1.069, 6.789, 21.915], [4.178, 5.047, 15.976], [8.052, 4.326, 19.658], [2.064, 7.933, 14.824], [8.07, 8.158, 23.388], [8.069, 0.1, 23.446], [6.279, 3.217, 19.265], [6.37, 7.085, 17.668], [2.077, 9.586, 18.24], [9.821, 2.951, 21.437], [8.136, 0.467, 18.345], [9.724, 8.211, 19.266], [2.769, 3.018, 19.361], [6.527, 9.828, 17.737], [4.571, 1.54, 21.917], [2.821, 8.202, 21.433], [1.069, 5.349, 23.442], [4.569, 5.349, 23.444], [4.731, 5.771, 17.655], [1.07, 1.539, 21.919], [8.071, 2.909, 23.392], [0.908, 3.641, 12.34], [4.632, 6.973, 19.754], [8.066, 5.349, 23.446], [6.318, 5.675, 21.63], [1.074, 7.354, 19.721], [6.323, 8.204, 21.432], [1.069, 8.158, 23.386], [6.322, 0.427, 21.629], [1.071, 0.099, 23.445], [2.95, 8.141, 19.326], [9.819, 4.203, 23.021], [1.05, 1.662, 19.757], [4.553, 9.537, 19.328], [8.028, 6.992, 19.794], [8.072, 1.541, 21.92], [9.817, 5.676, 21.632], [-0.235, 7.871, 14.381], [2.542, 5.466, 12.653], [5.507, 3.19, 14.91], [6.505, 8.788, 15.342], [1.114, 5.674, 16.878], [5.302, 0.19, 12.741], [4.116, 6.888, 14.09], [1.166, 4.148, 19.118], [9.194, 0.529, 15.034], [2.901, 1.724, 17.784], [8.712, 4.437, 14.836], [2.016, 2.811, 14.981]]}, "run_times": ["melt and quench of 2 cells with the learned potential PET-MAD, 64 runs (156 atoms): 1,839 to 5,260 s each on 4 vCPUs (AMD EPYC, Intel Xeon).", "r²SCAN relaxation, 122 runs (156 atoms): 89 to 1,435 s each on 16 vCPUs (AMD EPYC, Intel Xeon).", "HSE06 single point, 4 runs (156 atoms): 441 to 870 s each on 16 vCPUs (AMD EPYC, Intel Xeon)."]}